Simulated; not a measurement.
{"formula": "K2Mn(SeO4)2·2H2O", "space_group": "P-1", "property": "electric field gradients and quadrupole couplings", "method": {"name": "r²SCAN+U (U = 1.7 eV on Mn)", "program": "dft", "known_error": "In our tests on 74 crystals, none a known magnet or with a U, 83 quadrupole couplings lay typically 10% from the measured ones, but small ones can be far off, and in four salts with nearly degenerate d orbitals Fe's Mössbauer splittings were mostly 1.6 to 3 times too large."}, "notes": ["The gradients are for atoms at rest. Vzz is the tensor's principal value of largest size. A coupling is the size of eQVzz/h, for the isotope's tabulated quadrupole moment Q (Stone, IAEA, INDC(NDS)-0833, 2021). A site's number counts its element's sites in the structure's order.", "The gradients are those of the magnetic state, whose order, uneven filling of the orbitals or slight distortion can give a site a gradient or an asymmetry that the structure's symmetry forbids. Where it makes a site's atoms differ, the largest is given. An NQR line leaves out the hyperfine field of that order, which would split it.", "Our tests had no ²H. Where water or a CH₃, NH₃ or NH₄ group turns, a measured coupling is an average, and can be far smaller.", "The remaining notes are on the crystal's structure and ground state.", "In our tests on oxides of divalent Mn or Ni, the gap in r²SCAN with a U was mostly too narrow, by up to 1.8 eV.", "r²SCAN+U can choose the wrong magnetic order, or give one to a crystal that really has none."], "structure": {"cell": {"a": 5.669, "b": 6.516, "c": 7.494, "alpha": 109.82, "beta": 97.27, "gamma": 105.22}, "sites": [["K", "2i", 0.2762, 0.6802, 0.2688], ["Mn", "1a", 0, 0, 0], ["H", "2i", 0.1324, -0.0163, 0.6801], ["H", "2i", 0.1478, 0.1546, 0.3976], ["Se", "2i", 0.3653, 0.6915, 0.7723], ["O", "2i", 0.0331, 1.0085, 0.2988], ["O", "2i", 0.1577, 0.7186, 0.9094], ["O", "2i", 0.269, 0.4273, 0.6091], ["O", "2i", 0.3967, 0.881, 0.6697], ["O", "2i", 0.3627, 0.2635, 0.0847]], "relaxed_in": "r²SCAN+U (U = 1.7 eV on Mn)", "starting_structure": "a measured one from the Crystallography Open Database"}, "values": {"sites": {"K": {"Vzz_1e21_V_per_m2": 1.31, "asymmetry": 0.51, "isotope": "39K", "quadrupole_coupling_size_MHz": 1.91, "highest_NQR_line_MHz": 0.995}, "Mn": {"Vzz_1e21_V_per_m2": 1.92, "asymmetry": 0.62, "Vzz_axis": "at 67° to its shortest bond (to O)", "isotope": "55Mn", "quadrupole_coupling_size_MHz": 15.3, "highest_NQR_line_MHz": 4.32}, "H1": {"Vzz_1e21_V_per_m2": 3.36, "asymmetry": 0.11, "isotope": "2H", "quadrupole_coupling_size_MHz": 0.232, "highest_NQR_line_MHz": 0.181}, "H2": {"Vzz_1e21_V_per_m2": 3.67, "asymmetry": 0.1, "isotope": "2H", "quadrupole_coupling_size_MHz": 0.253, "highest_NQR_line_MHz": 0.196}, "Se": {"Vzz_1e21_V_per_m2": -2.58, "asymmetry": 0.52}, "O1": {"Vzz_1e21_V_per_m2": -12.8, "asymmetry": 0.8, "isotope": "17O", "quadrupole_coupling_size_MHz": 7.94, "highest_NQR_line_MHz": 2.17}, "O2": {"Vzz_1e21_V_per_m2": 17.1, "asymmetry": 0.11, "isotope": "17O", "quadrupole_coupling_size_MHz": 10.6, "highest_NQR_line_MHz": 3.16}, "O3": {"Vzz_1e21_V_per_m2": 17.7, "asymmetry": 0.02, "isotope": "17O", "quadrupole_coupling_size_MHz": 11.0, "highest_NQR_line_MHz": 3.29}, "O4": {"Vzz_1e21_V_per_m2": 17.4, "asymmetry": 0.08, "isotope": "17O", "quadrupole_coupling_size_MHz": 10.8, "highest_NQR_line_MHz": 3.24}, "O5": {"Vzz_1e21_V_per_m2": 17.2, "asymmetry": 0.11, "isotope": "17O", "quadrupole_coupling_size_MHz": 10.6, "highest_NQR_line_MHz": 3.19}}}, "ground_state": {"method": "r²SCAN+U", "program": "dft", "energy_above_hull_meV_per_atom": 0, "magnetic_order": "antiferromagnetic"}, "notes_on_the_results": {"notes": ["By Löwdin's projections, Mn's d orbitals hold 5.19 electrons, and dxy + dx²−y² − (dxz + dyz)/2 − dz² is +0.02, with z along the axis of Vzz. These counts move charge from anions to cations, so they compare only between sites with like neighbours, and to about 0.03 electron. A positive imbalance makes Vzz more positive, but uneven p orbitals, which aren't counted, often outweigh it."]}, "run_times": {"this_property": ["r²SCAN+U single point with electric field gradients (38 atoms, 105 k-points, spin-polarised): 84 s on 16 vCPUs (AMD EPYC).", "r²SCAN+U single point (38 atoms, 105 k-points, spin-polarised): 1.7 min on 16 vCPUs (AMD EPYC).", "Together these used 50 vCPU-minutes."]}}